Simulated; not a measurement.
{"formula": "SiC", "crystal": "3C-SiC", "space_group": "F-43m", "property": "how much a point defect lowers the lattice thermal conductivity", "of": {"defect": "Pb on C's site", "site": "4c (0.25, 0.25, 0.25)", "charge": 0, "unpaired_electrons": 0, "guest's_distance_from_that_site_in_r²SCAN_Å": 0.0, "masses_amu": {"Pb": 207.2, "C": 12.0}, "1e20_per_cm3_as_percent_of_the_atoms": 0.1}, "series": ["Defects on C's site in 3C-SiC, at a charge of 0, as scatterers of heat", "Pb on C's site in 3C-SiC, at each charge, as a scatterer of heat", "Pb on C's site in different crystals, at a charge of 0, as a scatterer of heat"], "method": {"programs": "VASP 6.6.1 for the forces, phono3py 4.13 for three-phonon scattering and the Boltzmann equation, FourPhonon 1.3 for four-phonon scattering, and our own scripts for the sum over the three lowest branches, isotope scattering (by Tamura's formula), relaxations, force constants and T-matrix", "steps": ["The defect's spin and starting structure were taken from a separate search of ours in VASP, among several structures. By that search's energies in r²SCAN, set against HSE06's band edges, this is its stable charge for Fermi levels from 1.29 to 2.23 eV above the valence-band top, in a gap of 2.23 eV.", "It was relaxed in r²SCAN in supercells of 64 and 216 sites, and from r²SCAN's structure in HSE06 and in PBEsol in 64, each at that method's own lattice constants. Since one k-point can distort a defect in the small supercell, r²SCAN relaxed it there with 4 symmetric ones, and the force that one alone then leaves was taken out of the other two methods' relaxations. Its distances and stretching constants are given for the large supercell in r²SCAN, and for the small one in the other two.", "In each of those, force constants were calculated for the guest and its first neighbours, and for any far-moved or spin-bearing atoms and their neighbours, by moves of ±0.02 Å, with symmetry used for equivalent atoms. HSE06 and PBEsol take the change from the small supercell to the large one from r²SCAN. Further out, to about 8 Å, the change in the force constants comes from the defect's strain and the pure crystal's third-order constants.", "Each phonon's rate of scattering is the T-matrix's, which holds to all orders for one defect in an endless crystal (after Mingo and others, 2010). It's averaged over the defect's orientations, multiplied by the concentration, and added to the phonon's other rates. A rate that is given for a frequency is a weighted mean over the phonons within about 12% of it, each scaled to it as the fourth power (or within about 20% and as the square, for the pure crystal's). So near a sharp resonance it can be far from the rate at that very frequency. Mass and bonds interfere, so their separate parts don't add up to the whole. A resonance here is a frequency at which one scattering channel's phase shift rises through an odd multiple of π/2, where that channel scatters as strongly as it can. It may be sharp or very broad, and is counted only if the shift goes on by at least 0.1π before it falls back. The shifts are found with the crystal's spectrum smoothed over about 0.2% of its highest frequency, so a resonance that needs a sharper feature of that spectrum, such as a flat band's edge, isn't counted. In 200 tests on coarser grids of frequencies and wavevectors, 96% gave the same result within 3%. In the others the lowest resonance moved by up to 60%, or was found on only one grid.", "The pure crystal was relaxed in each method, at 0 K and with no thermal expansion. HSE06's was relaxed in r²SCAN with the hybrid's change in the forces and stress added, as found in a supercell of 64 atoms.", "Its harmonic force constants come from moving each atom by ±0.02 Å, in r²SCAN in a supercell of 216 atoms. HSE06's and PBEsol's are those, plus the method's own difference from r²SCAN in 64 atoms. Each supercell has one k-point, away from Γ, and a cutoff of 420 eV. The dipoles' long-range part has VASP's Born charges in PBEsol, and the electronic permittivity in r²SCAN from our DFT code. It's multiplied by 1.02 in HSE06 and 0.92 in PBEsol, as fitted to their distant force constants.", "Its third- and fourth-order constants were fitted to the forces in small, randomly shaken supercells, in r²SCAN and in PBEsol. HSE06 has no fit of its own. It takes r²SCAN's, with the third order multiplied by 1.02, the ratio of the two methods' cubic forces in one shaken supercell.", "The conductivity is the lattice's alone, with three-phonon, four-phonon and natural isotope scattering, and is a mean over directions unless one is named. Relaxation times were summed over a mesh of 29,791 wavevectors, except in the three lowest branches, which our own script summed over 6,000 distinct ones that crowd towards Γ. There the three- and four-phonon rates are interpolated, with the three-phonon ones near Γ calculated on meshes two and four times as fine. For longer waves than were calculated, both are taken to fall as the square of the frequency. What the full solution of the Boltzmann equation adds to the relaxation times' result was taken from a mesh of 9,261 wavevectors, and the tunnelling between branches was added."], "known_error": "This method missed our pass mark against measurements at 300 K. For 11 impurities that give few free carriers, r²SCAN's added thermal resistivity is typically off by a factor of 1.6, either way, where the mark was 1.5. The worst three are off by 2.5 to 3, and the conductivity itself typically by 22%. Of 21 pairs of their samples that differ clearly, 15 are in the right order. A twelfth impurity gave no result. The change in the force constants is cut off beyond the nearest atoms, in every method alike. Against r²SCAN's own forces for a frozen sound wave, on ten dopants, that put the bonds' part of the scattering off by about 10% in the middle of the acoustic band, and by a typical factor of 1.5 (2.7 at worst) at the lowest frequencies tested, either way. Against published calculations of 12 defects, r²SCAN's added resistivity is within 40% for nine. For three shallow dopants it's about two to four times smaller than theirs, which we haven't explained."}, "results": {"r²SCAN": {"mean_conductivity_at_300_K_W_per_m_K": {"pure": 477, "1e17 per cm³": 473, "1e18 per cm³": 447, "1e19 per cm³": 336, "1e20 per cm³": 133, "1e21 per cm³": 28.6}, "defects_per_cm3_that_lower_it_by": {"a tenth": 1.8e+18, "half": 3e+19}, "with_1e20_defects_per_cm3": {"fall_at_300_K_percent": 72, "added_thermal_resistivity_at_300_K_m_K_per_kW": 5.4, "conductivity_at_300_K_with_part_of_the_scattering_W_per_m_K": {"the change of mass alone": 143, "the change of the bonds alone": 273}, "other_conductivities_W_per_m_K": {"at 200 K": {"pure": 921, "with_defects": 156}, "at 400 K": {"pure": 317, "with_defects": 116}, "at 600 K": {"pure": 190, "with_defects": 91.0}, "with boundaries that limit free paths to 20 nm, at 300 K": {"pure": 37.9, "with_defects": 28.4}, "with boundaries that limit free paths to 100 nm, at 300 K": {"pure": 115, "with_defects": 60.2}, "with boundaries that limit free paths to 1000 nm, at 300 K": {"pure": 282, "with_defects": 91.8}}, "below_which_half_of_the_heat_is_carried_by_relaxation_times_at_300_K": {"frequency_THz": {"pure": 5.7}, "free_path_nm": {"pure": 470}}, "mean_scattering_rates_of_phonons_at_300_K_per_ns": {"2 THz": {"by_the_defects": 9.7, "by_their_mass_alone": 5.5, "by_their_bonds_alone": 0.1, "in_the_pure_crystal": 1.9}, "3 THz": {"by_the_defects": 1100, "by_their_mass_alone": 87, "by_their_bonds_alone": 0.58, "in_the_pure_crystal": 9.2}, "4 THz": {"by_the_defects": 120, "by_their_mass_alone": 940, "by_their_bonds_alone": 2.3, "in_the_pure_crystal": 8.1}, "6 THz": {"by_the_defects": 51, "by_their_mass_alone": 120, "by_their_bonds_alone": 25, "in_the_pure_crystal": 25}, "8 THz": {"by_the_defects": 120, "by_their_mass_alone": 64, "by_their_bonds_alone": 200, "in_the_pure_crystal": 28}, "12 THz": {"by_the_defects": 120, "by_their_mass_alone": 79, "by_their_bonds_alone": 110, "in_the_pure_crystal": 100}}}, "lowest_resonance": {"frequency_THz": 3.1}, "the_guest's_neighbours": [{"to": "4 Si", "distance_Å": 2.31, "stretching_constant_eV_per_Å2": 16.8}], "C's_neighbours_in_the_pure_crystal": [{"to": "4 Si", "distance_Å": 1.89, "stretching_constant_eV_per_Å2": 10.0}], "principal_stiffnesses_against_moving_that_atom_alone_eV_per_Å2": {"Pb": [26.0, 26.0, 26.0], "C in the pure crystal": [25.4, 25.4, 25.4]}}, "HSE06": {"mean_conductivity_at_300_K_W_per_m_K": {"pure": 517, "1e17 per cm³": 512, "1e18 per cm³": 483, "1e19 per cm³": 359, "1e20 per cm³": 138, "1e21 per cm³": 29.2}, "defects_per_cm3_that_lower_it_by": {"a tenth": 1.8e+18, "half": 2.8e+19}, "with_1e20_defects_per_cm3": {"fall_at_300_K_percent": 73, "added_thermal_resistivity_at_300_K_m_K_per_kW": 5.3, "conductivity_at_300_K_with_part_of_the_scattering_W_per_m_K": {"the change of mass alone": 148, "the change of the bonds alone": 282}, "other_conductivities_W_per_m_K": {"at 200 K": {"pure": 986, "with_defects": 159}, "at 400 K": {"pure": 344, "with_defects": 120}, "at 600 K": {"pure": 207, "with_defects": 95.6}, "with boundaries that limit free paths to 20 nm, at 300 K": {"pure": 39.1, "with_defects": 29.1}, "with boundaries that limit free paths to 100 nm, at 300 K": {"pure": 121, "with_defects": 62.1}, "with boundaries that limit free paths to 1000 nm, at 300 K": {"pure": 305, "with_defects": 95.2}}, "below_which_half_of_the_heat_is_carried_by_relaxation_times_at_300_K": {"frequency_THz": {"pure": 5.8}, "free_path_nm": {"pure": 510}}, "mean_scattering_rates_of_phonons_at_300_K_per_ns": {"2 THz": {"by_the_defects": 10, "by_their_mass_alone": 5.5, "by_their_bonds_alone": 0.11, "in_the_pure_crystal": 1.9}, "3 THz": {"by_the_defects": 1200, "by_their_mass_alone": 87, "by_their_bonds_alone": 0.64, "in_the_pure_crystal": 8.5}, "4 THz": {"by_the_defects": 110, "by_their_mass_alone": 920, "by_their_bonds_alone": 2.6, "in_the_pure_crystal": 7.4}, "6 THz": {"by_the_defects": 51, "by_their_mass_alone": 120, "by_their_bonds_alone": 29, "in_the_pure_crystal": 22}, "8 THz": {"by_the_defects": 130, "by_their_mass_alone": 65, "by_their_bonds_alone": 200, "in_the_pure_crystal": 28}, "12 THz": {"by_the_defects": 130, "by_their_mass_alone": 79, "by_their_bonds_alone": 110, "in_the_pure_crystal": 91}}}, "lowest_resonance": {"frequency_THz": 3.0}, "the_guest's_neighbours": [{"to": "4 Si", "distance_Å": 2.29, "stretching_constant_eV_per_Å2": 17.8}], "C's_neighbours_in_the_pure_crystal": [{"to": "4 Si", "distance_Å": 1.88, "stretching_constant_eV_per_Å2": 10.5}], "principal_stiffnesses_against_moving_that_atom_alone_eV_per_Å2": {"Pb": [26.1, 26.1, 26.1], "C in the pure crystal": [26.1, 26.1, 26.1]}}, "PBEsol": {"mean_conductivity_at_300_K_W_per_m_K": {"pure": 463, "1e17 per cm³": 459, "1e18 per cm³": 436, "1e19 per cm³": 330, "1e20 per cm³": 129, "1e21 per cm³": 27.6}, "defects_per_cm3_that_lower_it_by": {"a tenth": 2e+18, "half": 3.1e+19}, "with_1e20_defects_per_cm3": {"fall_at_300_K_percent": 72, "added_thermal_resistivity_at_300_K_m_K_per_kW": 5.6, "conductivity_at_300_K_with_part_of_the_scattering_W_per_m_K": {"the change of mass alone": 137, "the change of the bonds alone": 249}, "other_conductivities_W_per_m_K": {"at 200 K": {"pure": 892, "with_defects": 151}, "at 400 K": {"pure": 306, "with_defects": 112}, "at 600 K": {"pure": 182, "with_defects": 87.7}, "with boundaries that limit free paths to 20 nm, at 300 K": {"pure": 37.5, "with_defects": 28.0}, "with boundaries that limit free paths to 100 nm, at 300 K": {"pure": 113, "with_defects": 59.2}, "with boundaries that limit free paths to 1000 nm, at 300 K": {"pure": 279, "with_defects": 90.9}}, "below_which_half_of_the_heat_is_carried_by_relaxation_times_at_300_K": {"frequency_THz": {"pure": 5.5}, "free_path_nm": {"pure": 510}}, "mean_scattering_rates_of_phonons_at_300_K_per_ns": {"2 THz": {"by_the_defects": 16, "by_their_mass_alone": 6.8, "by_their_bonds_alone": 0.14, "in_the_pure_crystal": 2.6}, "3 THz": {"by_the_defects": 880, "by_their_mass_alone": 130, "by_their_bonds_alone": 0.81, "in_the_pure_crystal": 8.7}, "4 THz": {"by_the_defects": 61, "by_their_mass_alone": 790, "by_their_bonds_alone": 3.5, "in_the_pure_crystal": 7.2}, "6 THz": {"by_the_defects": 52, "by_their_mass_alone": 100, "by_their_bonds_alone": 66, "in_the_pure_crystal": 25}, "8 THz": {"by_the_defects": 140, "by_their_mass_alone": 64, "by_their_bonds_alone": 180, "in_the_pure_crystal": 32}, "12 THz": {"by_the_defects": 130, "by_their_mass_alone": 95, "by_their_bonds_alone": 110, "in_the_pure_crystal": 100}}}, "lowest_resonance": {"frequency_THz": 2.8}, "the_guest's_neighbours": [{"to": "4 Si", "distance_Å": 2.31, "stretching_constant_eV_per_Å2": 16.0}], "C's_neighbours_in_the_pure_crystal": [{"to": "4 Si", "distance_Å": 1.89, "stretching_constant_eV_per_Å2": 10.1}], "principal_stiffnesses_against_moving_that_atom_alone_eV_per_Å2": {"Pb": [23.3, 23.3, 23.3], "C in the pure crystal": [24.3, 24.3, 24.3]}}}, "agreement": "At 300 K, 1e20 of these defects per cm³ lower the mean conductivity by 72% in r²SCAN, 73% in HSE06 and 72% in PBEsol. So the methods agree closely on the added resistivity, whose largest value is 1.05 times the smallest. Beside that of the C that it replaces, the guest's mean stiffness is 2% higher in r²SCAN, the same in HSE06 and 4% lower in PBEsol. In every method the change of mass alone scatters more than that of the bonds. The lowest resonance is at 3.1 THz in r²SCAN, 3.0 THz in HSE06 and 2.8 THz in PBEsol.", "structure": {"host": {"cell_in_Å": {"r²SCAN": {"a": 4.354}, "HSE06": {"a": 4.344}, "PBEsol": {"a": 4.358}}, "sites_in_r²SCAN": [["Si", "4a", 0.0, 0.0, 0.0], ["C", "4c", 0.25, 0.25, 0.25]], "starting_structure": "a measured one from the Crystallography Open Database"}, "the_guest's_place_in_r²SCAN_as_fractions_of_the_cell": [0.25, 0.25, 0.25], "nearby_atoms_in_r²SCAN_in_Å_from_the_guest_with_x_along_a_and_y_in_the_plane_of_a_and_b": [["Pb", 0.0, 0.0, 0.0], ["Si", -1.33, -1.33, -1.33], ["Si", 1.33, 1.33, -1.33], ["Si", 1.33, -1.33, 1.33], ["Si", -1.33, 1.33, 1.33], ["C", 2.26, 2.26, 0.0], ["C", -2.26, -2.26, 0.0], ["C", -2.27, 0.0, -2.26], ["C", 0.0, 2.26, -2.26], ["C", 2.26, 0.0, 2.27], ["C", 0.0, -2.26, 2.26], ["C", 2.26, -2.27, 0.0], ["C", 0.0, -2.27, -2.26], ["C", 2.26, 0.0, -2.26], ["C", -2.27, 2.26, 0.0], ["C", -2.26, 0.0, 2.26], ["C", 0.0, 2.26, 2.27]]}, "notes": {"on all the methods": ["These values are for this defect alone, spread at random, with no clusters or precipitates. The higher concentrations may be far more than the crystal can dissolve.", "Spin–orbit coupling is left out.", "In r²SCAN, the added resistivity at 1e20 per cm³ changes by 8% without the finest mesh of wavevectors, by relaxation times.", "The pure crystal's own force constants and scattering rates were calculated once beforehand, in 93 core-hours, which the runs below leave out."]}, "run_times": ["r²SCAN relaxation in VASP, 2 runs (64 to 216 atoms): 271 to 621 s each on 32 vCPUs (AMD EPYC).", "r²SCAN relaxation in VASP (64 atoms): 38 s on 16 vCPUs (AMD EPYC).", "r²SCAN force constants in VASP (64 atoms): 387 s on 16 vCPUs (AMD EPYC).", "the change in the force constants, and the supercell's stability, 4 runs: 2 s each on 4 vCPUs (Intel Xeon).", "r²SCAN force constants in VASP, 3 runs (216 atoms): 785 to 1,492 s each on 32 vCPUs (AMD EPYC).", "the T-matrix, and the Boltzmann equation in phono3py, 3 runs: 320 to 371 s each on 16 vCPUs (AMD EPYC, Intel Xeon).", "the scattering's phase shifts, for any resonances, 3 runs: 65 to 90 s each on 16 vCPUs (AMD EPYC).", "HSE06 relaxation in VASP (64 atoms): 261 s on 16 vCPUs (AMD EPYC).", "HSE06 force constants in VASP (64 atoms): 766 s on 16 vCPUs (Intel Xeon).", "PBEsol relaxation in VASP (64 atoms): 107 s on 16 vCPUs (AMD EPYC).", "PBEsol force constants in VASP (64 atoms): 319 s on 16 vCPUs (Intel Xeon)."]}